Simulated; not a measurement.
{"material": "amorphous Sc₀.₉P₀.₁O₁.₆ on GaN", "family": "amorphous insulators on GaN and silicon carbide", "design": {"channel": "GaN", "host": "Sc", "guest": "P", "share": 0.1, "nitrogen": 0}, "what": "one periodic stack of amorphous Sc₀.₉P₀.₁O₁.₆ and GaN(0001), with two interfaces", "formula": "Ga120Sc38H18N120O76P4", "method": "Quenched from the melt with the learned potential PET-MAD, and partly relaxed in r²SCAN with the channel's inner planes held. The barriers use this stack's line-up, HSE06 edges for the channel, and dielectric-dependent PBE0 edges for the vibrating glass. The channel is two mirrored halves, whose backs are capped with hydrogen and face each other across a gap.", "check_against_measurements": {"summary": "Barriers for holes were compared with 18 photoemission values from three groups, mostly of simple oxides on GaN. A change of insulator within one group's values was 0.63 eV off, against 1.03 eV for predicting no change, but among the metal oxides alone it was hardly better than predicting no change. Barriers for electrons failed the same check (1.6 eV off, no better than no change), and oxynitrides, the interface's own dipole and the other properties are unchecked.", "properties": {"barrier for holes": {"bar": "missed, with an error in a change of 0.63 eV, where 0.5 was allowed and predicting no change gives 1.03", "least_change_taken_as_resolved": "0.65 eV"}}, "failed": {"barrier for electrons": "an error in a change of 1.63 eV, against a bar of 0.50 and 1.60 for predicting no change"}}, "known_limit": "Against 12 measured cases on GaN and SiC, ten of this method's conduction edges were within about 0.8 eV, as often high as low. MgO's was about 3 eV too low, and that of an oxide of Al and Ti 1.5 eV too high. So a change in the barrier for electrons between insulators was no better than predicting none.", "caveats": ["By our own rule, a cell is partly crystallised if its cations' strongest Bragg peak is over half a perfect crystal's. Glassy ones have 0.15 to 0.4 of it, and some lie between.", "The hybrid's gaps of these glasses can miss those of real films by about 2 eV either way. Silica's is 9.9 eV against a measured 8.9 (Afanas'ev and Stesmans, 2000), and MgO's barriers on GaN are 2.3 eV for holes and 0.1 for electrons, against a measured 1.2 and 2.8 (Supardan and colleagues, 2019)."], "quench_ps": 13.8, "partly_crystallised": false, "strongest_bragg_peak_of_the_cations": 0.489, "barriers_ev": {"electrons": 2.591, "holes": 0.611}, "r2scan_gap_at_one_k_point_ev": 2.174, "largest_force_left_ev_angstrom": 0.111, "structure_from_learned_potential": {"lattice_angstrom": [[9.567, 5.524, 0.0], [-9.567, 5.524, 0.0], [0.0, 0.0, 44.784]], "sites_fractional": [["Ga", 0.9985, 0.4913, 0.6257], ["Ga", 0.1728, 0.837, 0.6256], ["Ga", 0.0117, 0.0085, 0.624], ["Ga", 0.175, 0.3393, 0.6288], ["Ga", 0.3368, 0.6673, 0.6277], ["Ga", 0.3431, 0.172, 0.6267], ["Ga", 0.5088, 0.5029, 0.6253], ["Ga", 0.676, 0.8355, 0.6278], ["Ga", 0.5061, 0.0034, 0.6247], ["Ga", 0.6741, 0.3355, 0.6263], ["Ga", 0.8471, 0.6713, 0.6258], ["Ga", 0.8352, 0.1634, 0.626], ["N", 0.1673, 0.6654, 0.6134], ["N", 0.3374, 0.0025, 0.612], ["N", 0.1794, 0.1767, 0.612], ["N", 0.3402, 0.503, 0.6123], ["N", 0.5058, 0.8329, 0.6131], ["N", 0.5081, 0.336, 0.6117], ["N", 0.678, 0.6706, 0.613], ["N", 0.839, 0.9998, 0.6116], ["N", 0.6719, 0.1697, 0.6111], ["N", 0.8387, 0.5027, 0.6118], ["N", 0.0083, 0.8384, 0.6112], ["N", 0.0055, 0.3283, 0.6119], ["Ga", 0.1669, 0.6663, 0.569], ["Ga", 0.3336, 0.0006, 0.5683], ["Ga", 0.169, 0.1693, 0.5686], ["Ga", 0.3334, 0.4998, 0.5689], ["Ga", 0.5007, 0.8326, 0.569], ["Ga", 0.5009, 0.3334, 0.5684], ["Ga", 0.6684, 0.6677, 0.5688], ["Ga", 0.8334, 0.9998, 0.5684], ["Ga", 0.6676, 0.1674, 0.5681], ["Ga", 0.8337, 0.5002, 0.5683], ["Ga", 0.0009, 0.8339, 0.568], ["Ga", 0.0011, 0.332, 0.5686], ["N", 0.0, 0.5, 0.5542], ["N", 0.1667, 0.8333, 0.5542], ["N", 0.0, 0.0, 0.5542], ["N", 0.1667, 0.3333, 0.5542], ["N", 0.3333, 0.6667, 0.5542], ["N", 0.3333, 0.1667, 0.5542], ["N", 0.5, 0.5, 0.5542], ["N", 0.6667, 0.8333, 0.5542], ["N", 0.5, 0.0, 0.5542], ["N", 0.6667, 0.3333, 0.5542], ["N", 0.8333, 0.6667, 0.5542], ["N", 0.8333, 0.1667, 0.5542], ["Ga", 0.0, 0.5, 0.5105], ["Ga", 0.1667, 0.8333, 0.5105], ["Ga", 0.0, 0.0, 0.5105], ["Ga", 0.1667, 0.3333, 0.5105], ["Ga", 0.3333, 0.6667, 0.5105], ["Ga", 0.3333, 0.1667, 0.5105], ["Ga", 0.5, 0.5, 0.5105], ["Ga", 0.6667, 0.8333, 0.5105], ["Ga", 0.5, 0.0, 0.5105], ["Ga", 0.6667, 0.3333, 0.5105], ["Ga", 0.8333, 0.6667, 0.5105], ["Ga", 0.8333, 0.1667, 0.5105], ["N", 0.1667, 0.6667, 0.4962], ["N", 0.3333, 1.0, 0.4962], ["N", 0.1667, 0.1667, 0.4962], ["N", 0.3333, 0.5, 0.4962], ["N", 0.5, 0.8333, 0.4962], ["N", 0.5, 0.3333, 0.4962], ["N", 0.6667, 0.6667, 0.4962], ["N", 0.8333, 1.0, 0.4962], ["N", 0.6667, 0.1667, 0.4962], ["N", 0.8333, 0.5, 0.4962], ["N", 0.0, 0.8333, 0.4962], ["N", 1.0, 0.3333, 0.4962], ["Ga", 0.1667, 0.6667, 0.4525], ["Ga", 0.3333, 1.0, 0.4525], ["Ga", 0.1667, 0.1667, 0.4525], ["Ga", 0.3333, 0.5, 0.4525], ["Ga", 0.5, 0.8333, 0.4525], ["Ga", 0.5, 0.3333, 0.4525], ["Ga", 0.6667, 0.6667, 0.4525], ["Ga", 0.8333, 1.0, 0.4525], ["Ga", 0.6667, 0.1667, 0.4525], ["Ga", 0.8333, 0.5, 0.4525], ["Ga", 0.0, 0.8333, 0.4525], ["Ga", 1.0, 0.3333, 0.4525], ["N", 0.0, 0.5, 0.4382], ["N", 0.1667, 0.8333, 0.4382], ["N", 0.0, 0.0, 0.4382], ["N", 0.1667, 0.3333, 0.4382], ["N", 0.3333, 0.6667, 0.4382], ["N", 0.3333, 0.1667, 0.4382], ["N", 0.5, 0.5, 0.4382], ["N", 0.6667, 0.8333, 0.4382], ["N", 0.5, 0.0, 0.4382], ["N", 0.6667, 0.3333, 0.4382], ["N", 0.8333, 0.6667, 0.4382], ["N", 0.8333, 0.1667, 0.4382], ["Ga", 0.0, 0.5, 0.3945], ["Ga", 0.1667, 0.8333, 0.3945], ["Ga", 0.0, 0.0, 0.3945], ["Ga", 0.1667, 0.3333, 0.3945], ["Ga", 0.3333, 0.6667, 0.3945], ["Ga", 0.3333, 0.1667, 0.3945], ["Ga", 0.5, 0.5, 0.3945], ["Ga", 0.6667, 0.8333, 0.3945], ["Ga", 0.5, 0.0, 0.3945], ["Ga", 0.6667, 0.3333, 0.3945], ["Ga", 0.8333, 0.6667, 0.3945], ["Ga", 0.8333, 0.1667, 0.3945], ["N", 0.1667, 0.6667, 0.3802], ["N", 0.3333, 1.0, 0.3802], ["N", 0.1667, 0.1667, 0.3802], ["N", 0.3333, 0.5, 0.3802], ["N", 0.5, 0.8333, 0.3802], ["N", 0.5, 0.3333, 0.3802], ["N", 0.6667, 0.6667, 0.3802], ["N", 0.8333, 1.0, 0.3802], ["N", 0.6667, 0.1667, 0.3802], ["N", 0.8333, 0.5, 0.3802], ["N", 0.0, 0.8333, 0.3802], ["N", 1.0, 0.3333, 0.3802], ["H", 0.3333, 1.0, 0.3575], ["H", 0.1667, 0.1667, 0.3575], ["H", 0.3333, 0.5, 0.3575], ["H", 0.5, 0.8333, 0.3575], ["H", 0.6667, 0.6667, 0.3575], ["H", 0.6667, 0.1667, 0.3575], ["H", 0.8333, 0.5, 0.3575], ["H", 0.0, 0.8333, 0.3575], ["H", 1.0, 0.3333, 0.3575], ["Ga", 0.9939, 0.4933, 0.9973], ["Ga", 0.1655, 0.8272, 0.9957], ["Ga", 0.9991, 0.9957, 0.0067], ["Ga", 0.1657, 0.3289, 0.0003], ["Ga", 0.3324, 0.6614, 0.0013], ["Ga", 0.3343, 0.162, 0.9993], ["Ga", 0.4917, 0.4916, 0.9992], ["Ga", 0.6568, 0.8247, 0.9982], ["Ga", 0.4963, 0.9934, 0.0005], ["Ga", 0.662, 0.3308, 0.0015], ["Ga", 0.8239, 0.6562, 0.998], ["Ga", 0.8295, 0.1649, 0.0074], ["N", 0.1606, 0.6619, 0.0124], ["N", 0.3264, 0.9908, 0.0134], ["N", 0.1652, 0.1619, 0.0147], ["N", 0.3283, 0.494, 0.0156], ["N", 0.4977, 0.8292, 0.0153], ["N", 0.4958, 0.3291, 0.0153], ["N", 0.662, 0.6626, 0.0139], ["N", 0.8292, 0.9947, 0.0129], ["N", 0.6621, 0.1615, 0.0156], ["N", 0.8328, 0.4964, 0.0143], ["N", 0.9974, 0.8264, 0.0115], ["N", 0.998, 0.3303, 0.0145], ["Ga", 0.1658, 0.6664, 0.0569], ["Ga", 0.3317, 0.9983, 0.0573], ["Ga", 0.1689, 0.1682, 0.0587], ["Ga", 0.3339, 0.5, 0.0583], ["Ga", 0.4998, 0.8327, 0.0582], ["Ga", 0.4995, 0.3336, 0.0582], ["Ga", 0.6656, 0.6655, 0.0572], ["Ga", 0.8311, 0.9975, 0.0592], ["Ga", 0.6642, 0.1662, 0.0592], ["Ga", 0.8339, 0.4997, 0.0576], ["Ga", 0.0001, 0.8296, 0.0577], ["Ga", 0.0019, 0.3357, 0.0586], ["N", 0.0, 0.5, 0.0723], ["N", 0.1667, 0.8333, 0.0723], ["N", 0.0, 0.0, 0.0723], ["N", 0.1667, 0.3333, 0.0723], ["N", 0.3333, 0.6667, 0.0723], ["N", 0.3333, 0.1667, 0.0723], ["N", 0.5, 0.5, 0.0723], ["N", 0.6667, 0.8333, 0.0723], ["N", 0.5, 0.0, 0.0723], ["N", 0.6667, 0.3333, 0.0723], ["N", 0.8333, 0.6667, 0.0723], ["N", 0.8333, 0.1667, 0.0723], ["Ga", 0.0, 0.5, 0.116], ["Ga", 0.1667, 0.8333, 0.116], ["Ga", 0.0, 0.0, 0.116], ["Ga", 0.1667, 0.3333, 0.116], ["Ga", 0.3333, 0.6667, 0.116], ["Ga", 0.3333, 0.1667, 0.116], ["Ga", 0.5, 0.5, 0.116], ["Ga", 0.6667, 0.8333, 0.116], ["Ga", 0.5, 0.0, 0.116], ["Ga", 0.6667, 0.3333, 0.116], ["Ga", 0.8333, 0.6667, 0.116], ["Ga", 0.8333, 0.1667, 0.116], ["N", 0.1667, 0.6667, 0.1303], ["N", 0.3333, 1.0, 0.1303], ["N", 0.1667, 0.1667, 0.1303], ["N", 0.3333, 0.5, 0.1303], ["N", 0.5, 0.8333, 0.1303], ["N", 0.5, 0.3333, 0.1303], ["N", 0.6667, 0.6667, 0.1303], ["N", 0.8333, 1.0, 0.1303], ["N", 0.6667, 0.1667, 0.1303], ["N", 0.8333, 0.5, 0.1303], ["N", 0.0, 0.8333, 0.1303], ["N", 1.0, 0.3333, 0.1303], ["Ga", 0.1667, 0.6667, 0.174], ["Ga", 0.3333, 1.0, 0.174], ["Ga", 0.1667, 0.1667, 0.174], ["Ga", 0.3333, 0.5, 0.174], ["Ga", 0.5, 0.8333, 0.174], ["Ga", 0.5, 0.3333, 0.174], ["Ga", 0.6667, 0.6667, 0.174], ["Ga", 0.8333, 1.0, 0.174], ["Ga", 0.6667, 0.1667, 0.174], ["Ga", 0.8333, 0.5, 0.174], ["Ga", 0.0, 0.8333, 0.174], ["Ga", 1.0, 0.3333, 0.174], ["N", 0.0, 0.5, 0.1883], ["N", 0.1667, 0.8333, 0.1883], ["N", 0.0, 0.0, 0.1883], ["N", 0.1667, 0.3333, 0.1883], ["N", 0.3333, 0.6667, 0.1883], ["N", 0.3333, 0.1667, 0.1883], ["N", 0.5, 0.5, 0.1883], ["N", 0.6667, 0.8333, 0.1883], ["N", 0.5, 0.0, 0.1883], ["N", 0.6667, 0.3333, 0.1883], ["N", 0.8333, 0.6667, 0.1883], ["N", 0.8333, 0.1667, 0.1883], ["Ga", 0.0, 0.5, 0.232], ["Ga", 0.1667, 0.8333, 0.232], ["Ga", 0.0, 0.0, 0.232], ["Ga", 0.1667, 0.3333, 0.232], ["Ga", 0.3333, 0.6667, 0.232], ["Ga", 0.3333, 0.1667, 0.232], ["Ga", 0.5, 0.5, 0.232], ["Ga", 0.6667, 0.8333, 0.232], ["Ga", 0.5, 0.0, 0.232], ["Ga", 0.6667, 0.3333, 0.232], ["Ga", 0.8333, 0.6667, 0.232], ["Ga", 0.8333, 0.1667, 0.232], ["N", 0.1667, 0.6667, 0.2463], ["N", 0.3333, 1.0, 0.2463], ["N", 0.1667, 0.1667, 0.2463], ["N", 0.3333, 0.5, 0.2463], ["N", 0.5, 0.8333, 0.2463], ["N", 0.5, 0.3333, 0.2463], ["N", 0.6667, 0.6667, 0.2463], ["N", 0.8333, 1.0, 0.2463], ["N", 0.6667, 0.1667, 0.2463], ["N", 0.8333, 0.5, 0.2463], ["N", 0.0, 0.8333, 0.2463], ["N", 1.0, 0.3333, 0.2463], ["H", 0.3333, 1.0, 0.269], ["H", 0.1667, 0.1667, 0.269], ["H", 0.3333, 0.5, 0.269], ["H", 0.5, 0.8333, 0.269], ["H", 0.6667, 0.6667, 0.269], ["H", 0.6667, 0.1667, 0.269], ["H", 0.8333, 0.5, 0.269], ["H", 0.0, 0.8333, 0.269], ["H", 1.0, 0.3333, 0.269], ["O", 0.2345, 0.7022, 0.9133], ["O", 0.9811, 0.6537, 0.8364], ["O", 0.0171, 0.8427, 0.7113], ["Sc", 0.6743, 0.4377, 0.7733], ["P", 0.6677, 0.5321, 0.8835], ["Sc", 0.6848, 0.8344, 0.8696], ["O", 0.969, 0.8188, 0.7842], ["O", 0.2582, 0.1082, 0.7826], ["Sc", 0.3951, 0.2243, 0.751], ["O", 0.06, 0.6467, 0.7033], ["O", 0.7372, 0.9731, 0.8001], ["O", 0.5232, 0.7112, 0.9009], ["Sc", 0.0924, 0.9638, 0.7541], ["Sc", 0.9511, 0.738, 0.8701], ["O", 0.7411, 0.2381, 0.8403], ["O", 0.6593, 0.4554, 0.8155], ["O", 0.6856, 0.3436, 0.6676], ["Sc", 0.2862, 0.0876, 0.878], ["O", 0.7795, 0.5054, 0.8705], ["O", 0.1517, 0.8181, 0.9515], ["O", 0.9929, 0.41, 0.8152], ["O", 0.1973, 0.1064, 0.8421], ["O", 0.9068, 0.7027, 0.6674], ["O", 0.4504, 0.4013, 0.7753], ["Sc", 0.5219, 0.5253, 0.8143], ["O", 0.2008, 0.8532, 0.7596], ["O", 0.7027, 0.2525, 0.9087], ["P", 0.1343, 0.7586, 0.9196], ["Sc", 0.3724, 0.038, 0.8092], ["Sc", 0.1927, 0.1843, 0.6926], ["O", 0.5239, 0.6359, 0.7296], ["O", 0.0402, 0.0312, 0.6642], ["O", 0.2487, 0.8482, 0.8243], ["Sc", 0.8016, 0.4375, 0.9325], ["O", 0.3415, 0.1606, 0.9594], ["O", 0.4729, 0.485, 0.9588], ["Sc", 0.1709, 0.2092, 0.8083], ["Sc", 0.3515, 0.8467, 0.8642], ["Sc", 0.3948, 0.5388, 0.6915], ["O", 0.416, 0.2234, 0.9056], ["O", 0.6618, 0.3102, 0.9617], ["O", 0.2568, 0.4282, 0.9065], ["Sc", 0.8326, 0.4489, 0.8289], ["Sc", 0.606, 0.0926, 0.7542], ["P", 0.0385, 0.7558, 0.6879], ["O", 0.5453, 0.2129, 0.7767], ["O", 0.3644, 0.1862, 0.6685], ["O", 0.4976, 0.0025, 0.6655], ["O", 0.7938, 0.6266, 0.9583], ["O", 0.7508, 0.6953, 0.8898], ["O", 0.4093, 0.6319, 0.7898], ["O", 0.5412, 0.2067, 0.7188], ["O", 0.2559, 0.0774, 0.7217], ["Sc", 0.8123, 0.283, 0.691], ["Sc", 0.6176, 0.9553, 0.6904], ["O", 0.1669, 0.6167, 0.7802], ["O", 0.5239, 0.5053, 0.6665], ["Sc", 0.18, 0.495, 0.9389], ["O", 0.3588, 0.3554, 0.7175], ["O", 0.1744, 0.8512, 0.6689], ["O", 0.2721, 0.5754, 0.7259], ["O", 0.502, 0.9898, 0.9603], ["Sc", 0.0055, 0.0841, 0.8695], ["Sc", 0.5149, 0.1537, 0.9335], ["O", 0.9088, 0.8859, 0.8511], ["Sc", 0.3359, 0.4823, 0.7566], ["Sc", 0.3737, 0.5392, 0.8743], ["Sc", 0.8524, 0.1832, 0.8158], ["Sc", 0.3785, 0.0275, 0.6967], ["O", 0.4755, 0.968, 0.9032], ["O", 0.1451, 0.3498, 0.7743], ["O", 0.6396, 0.8138, 0.9574], ["O", 0.3158, 0.4214, 0.831], ["O", 0.6737, 0.5245, 0.7271], ["Sc", 0.1222, 0.5052, 0.6939], ["Sc", 0.4732, 0.8251, 0.9339], ["Sc", 0.2114, 0.5213, 0.816], ["O", 0.5466, 0.8967, 0.8507], ["O", 0.9888, 0.4701, 0.956], ["O", 0.4568, 0.923, 0.7218], ["Sc", 0.5426, 0.8295, 0.8092], ["O", 0.5384, 0.4935, 0.8648], ["O", 0.6811, 0.6495, 0.7735], ["O", 0.3315, 0.6585, 0.9606], ["O", 0.4346, 0.0659, 0.8523], ["O", 0.3195, 0.6429, 0.6683], ["O", 0.797, 0.037, 0.8788], ["O", 0.7919, 0.1296, 0.6661], ["O", 0.9746, 0.3556, 0.7229], ["Sc", 0.3197, 0.7746, 0.7533], ["O", 0.4702, 0.9334, 0.7823], ["O", 0.9933, 0.0645, 0.7802], ["O", 0.877, 0.5166, 0.7798], ["O", 0.196, 0.359, 0.6713], ["O", 0.9649, 0.4301, 0.6647], ["Sc", 0.0789, 0.7305, 0.7963], ["O", 0.7424, 0.0851, 0.7226], ["Sc", 0.8884, 0.9146, 0.6927], ["Sc", 0.2869, 0.2701, 0.9304], ["Sc", 0.6338, 0.6391, 0.9391], ["O", 0.6421, 0.7297, 0.8289], ["O", 0.0197, 0.1981, 0.8353], ["Sc", 0.9349, 0.1596, 0.7479], ["Sc", 0.6477, 0.1096, 0.8752], ["O", 0.6335, 0.4707, 0.9147], ["O", 0.141, 0.1238, 0.9023], ["O", 0.9825, 0.6488, 0.9115], ["O", 0.7753, 0.7979, 0.7284], ["O", 0.1631, 0.3245, 0.9599], ["O", 0.819, 0.2259, 0.7728], ["P", 0.6666, 0.6547, 0.7393], ["Sc", 0.9933, 0.4332, 0.7686], ["O", 0.1673, 0.8677, 0.893], ["Sc", 0.5457, 0.363, 0.6913], ["Sc", 0.8469, 0.8701, 0.8052], ["O", 0.0148, 0.0818, 0.7192], ["O", 0.6954, 0.8449, 0.6696], ["O", 0.2945, 0.6416, 0.8523]]}, "structure_after_r2scan": {"lattice_angstrom": [[9.567, 5.524, 0.0], [-9.567, 5.524, 0.0], [0.0, 0.0, 44.784]], "sites_fractional": [["Ga", 0.9979, 0.4937, 0.6257], ["Ga", 0.1719, 0.8391, 0.6259], ["Ga", 0.0106, 0.0103, 0.6243], ["Ga", 0.1744, 0.3419, 0.6289], ["Ga", 0.3361, 0.6695, 0.6277], ["Ga", 0.3421, 0.1742, 0.6271], ["Ga", 0.5082, 0.505, 0.6256], ["Ga", 0.6748, 0.8376, 0.6282], ["Ga", 0.5053, 0.0059, 0.6251], ["Ga", 0.6733, 0.337, 0.6267], ["Ga", 0.8466, 0.6725, 0.6259], ["Ga", 0.8349, 0.1649, 0.6262], ["N", 0.1668, 0.6678, 0.6134], ["N", 0.3365, 0.0045, 0.6122], ["N", 0.1786, 0.1786, 0.6122], ["N", 0.3401, 0.5053, 0.6124], ["N", 0.5054, 0.8357, 0.6132], ["N", 0.5077, 0.3379, 0.612], ["N", 0.6778, 0.6727, 0.6132], ["N", 0.8381, 0.0009, 0.6116], ["N", 0.6715, 0.1716, 0.6113], ["N", 0.8376, 0.5036, 0.6118], ["N", 0.0077, 0.8403, 0.6114], ["N", 0.0049, 0.3306, 0.612], ["Ga", 0.1667, 0.6667, 0.5691], ["Ga", 0.3336, 0.001, 0.5686], ["Ga", 0.1691, 0.1696, 0.5688], ["Ga", 0.3334, 0.5001, 0.569], ["Ga", 0.5008, 0.8331, 0.5692], ["Ga", 0.501, 0.3337, 0.5687], ["Ga", 0.6684, 0.6681, 0.5691], ["Ga", 0.8333, 0.9999, 0.5685], ["Ga", 0.6675, 0.1677, 0.5683], ["Ga", 0.8334, 0.5002, 0.5684], ["Ga", 0.0009, 0.8342, 0.5682], ["Ga", 0.001, 0.3322, 0.5687], ["N", 0.0, 0.5, 0.5542], ["N", 0.1667, 0.8333, 0.5542], ["N", 0.0, 0.0, 0.5542], ["N", 0.1667, 0.3333, 0.5542], ["N", 0.3333, 0.6667, 0.5542], ["N", 0.3333, 0.1667, 0.5542], ["N", 0.5, 0.5, 0.5542], ["N", 0.6667, 0.8333, 0.5542], ["N", 0.5, 0.0, 0.5542], ["N", 0.6667, 0.3333, 0.5542], ["N", 0.8333, 0.6667, 0.5542], ["N", 0.8333, 0.1667, 0.5542], ["Ga", 0.0, 0.5, 0.5105], ["Ga", 0.1667, 0.8333, 0.5105], ["Ga", 0.0, 0.0, 0.5105], ["Ga", 0.1667, 0.3333, 0.5105], ["Ga", 0.3333, 0.6667, 0.5105], ["Ga", 0.3333, 0.1667, 0.5105], ["Ga", 0.5, 0.5, 0.5105], ["Ga", 0.6667, 0.8333, 0.5105], ["Ga", 0.5, 0.0, 0.5105], ["Ga", 0.6667, 0.3333, 0.5105], ["Ga", 0.8333, 0.6667, 0.5105], ["Ga", 0.8333, 0.1667, 0.5105], ["N", 0.1667, 0.6667, 0.4962], ["N", 0.3333, 1.0, 0.4962], ["N", 0.1667, 0.1667, 0.4962], ["N", 0.3333, 0.5, 0.4962], ["N", 0.5, 0.8333, 0.4962], ["N", 0.5, 0.3333, 0.4962], ["N", 0.6667, 0.6667, 0.4962], ["N", 0.8333, 1.0, 0.4962], ["N", 0.6667, 0.1667, 0.4962], ["N", 0.8333, 0.5, 0.4962], ["N", 0.0, 0.8333, 0.4962], ["N", 1.0, 0.3333, 0.4962], ["Ga", 0.1667, 0.6667, 0.4525], ["Ga", 0.3333, 1.0, 0.4525], ["Ga", 0.1667, 0.1667, 0.4525], ["Ga", 0.3333, 0.5, 0.4525], ["Ga", 0.5, 0.8333, 0.4525], ["Ga", 0.5, 0.3333, 0.4525], ["Ga", 0.6667, 0.6667, 0.4525], ["Ga", 0.8333, 1.0, 0.4525], ["Ga", 0.6667, 0.1667, 0.4525], ["Ga", 0.8333, 0.5, 0.4525], ["Ga", 0.0, 0.8333, 0.4525], ["Ga", 1.0, 0.3333, 0.4525], ["N", 0.0, 0.5, 0.4382], ["N", 0.1667, 0.8333, 0.4382], ["N", 0.0, 0.0, 0.4382], ["N", 0.1667, 0.3333, 0.4382], ["N", 0.3333, 0.6667, 0.4382], ["N", 0.3333, 0.1667, 0.4382], ["N", 0.5, 0.5, 0.4382], ["N", 0.6667, 0.8333, 0.4382], ["N", 0.5, 0.0, 0.4382], ["N", 0.6667, 0.3333, 0.4382], ["N", 0.8333, 0.6667, 0.4382], ["N", 0.8333, 0.1667, 0.4382], ["Ga", 0.0, 0.5, 0.3945], ["Ga", 0.1667, 0.8333, 0.3945], ["Ga", 0.0, 0.0, 0.3945], ["Ga", 0.1667, 0.3333, 0.3945], ["Ga", 0.3333, 0.6667, 0.3945], ["Ga", 0.3333, 0.1667, 0.3945], ["Ga", 0.5, 0.5, 0.3945], ["Ga", 0.6667, 0.8333, 0.3945], ["Ga", 0.5, 0.0, 0.3945], ["Ga", 0.6667, 0.3333, 0.3945], ["Ga", 0.8333, 0.6667, 0.3945], ["Ga", 0.8333, 0.1667, 0.3945], ["N", 0.1667, 0.6667, 0.3802], ["N", 0.3333, 1.0, 0.3802], ["N", 0.1667, 0.1667, 0.3802], ["N", 0.3333, 0.5, 0.3802], ["N", 0.5, 0.8333, 0.3802], ["N", 0.5, 0.3333, 0.3802], ["N", 0.6667, 0.6667, 0.3802], ["N", 0.8333, 1.0, 0.3802], ["N", 0.6667, 0.1667, 0.3802], ["N", 0.8333, 0.5, 0.3802], ["N", 0.0, 0.8333, 0.3802], ["N", 1.0, 0.3333, 0.3802], ["H", 0.3333, 1.0, 0.3575], ["H", 0.1667, 0.1667, 0.3575], ["H", 0.3333, 0.5, 0.3575], ["H", 0.5, 0.8333, 0.3575], ["H", 0.6667, 0.6667, 0.3575], ["H", 0.6667, 0.1667, 0.3575], ["H", 0.8333, 0.5, 0.3575], ["H", 0.0, 0.8333, 0.3575], ["H", 1.0, 0.3333, 0.3575], ["Ga", 0.9909, 0.4947, 0.9972], ["Ga", 0.163, 0.8284, 0.9955], ["Ga", 0.998, 0.9972, 0.0061], ["Ga", 0.1637, 0.3309, 0.0003], ["Ga", 0.3298, 0.6624, 0.0009], ["Ga", 0.332, 0.1635, 0.9992], ["Ga", 0.4896, 0.493, 0.9991], ["Ga", 0.6538, 0.8255, 0.998], ["Ga", 0.494, 0.9947, 0.0003], ["Ga", 0.6595, 0.3315, 0.0012], ["Ga", 0.8207, 0.6573, 0.9978], ["Ga", 0.8284, 0.1663, 0.0068], ["N", 0.1584, 0.6631, 0.0126], ["N", 0.3242, 0.9921, 0.0135], ["N", 0.1633, 0.1637, 0.0147], ["N", 0.3264, 0.4957, 0.0156], ["N", 0.4952, 0.8302, 0.0152], ["N", 0.4939, 0.3303, 0.0153], ["N", 0.6597, 0.6641, 0.0141], ["N", 0.8275, 0.9956, 0.0129], ["N", 0.661, 0.1626, 0.0154], ["N", 0.8299, 0.4975, 0.0142], ["N", 0.9953, 0.8274, 0.0117], ["N", 0.996, 0.3319, 0.0146], ["Ga", 0.1654, 0.6666, 0.0567], ["Ga", 0.3313, 0.9984, 0.0571], ["Ga", 0.1686, 0.1683, 0.0584], ["Ga", 0.3337, 0.5002, 0.0582], ["Ga", 0.4993, 0.8327, 0.058], ["Ga", 0.4992, 0.3338, 0.058], ["Ga", 0.6653, 0.6656, 0.0571], ["Ga", 0.8309, 0.9977, 0.0588], ["Ga", 0.664, 0.1663, 0.0589], ["Ga", 0.8335, 0.5, 0.0574], ["Ga", 0.9998, 0.8298, 0.0573], ["Ga", 0.0016, 0.3358, 0.0583], ["N", 0.0, 0.5, 0.0723], ["N", 0.1667, 0.8333, 0.0723], ["N", 0.0, 0.0, 0.0723], ["N", 0.1667, 0.3333, 0.0723], ["N", 0.3333, 0.6667, 0.0723], ["N", 0.3333, 0.1667, 0.0723], ["N", 0.5, 0.5, 0.0723], ["N", 0.6667, 0.8333, 0.0723], ["N", 0.5, 0.0, 0.0723], ["N", 0.6667, 0.3333, 0.0723], ["N", 0.8333, 0.6667, 0.0723], ["N", 0.8333, 0.1667, 0.0723], ["Ga", 0.0, 0.5, 0.116], ["Ga", 0.1667, 0.8333, 0.116], ["Ga", 0.0, 0.0, 0.116], ["Ga", 0.1667, 0.3333, 0.116], ["Ga", 0.3333, 0.6667, 0.116], ["Ga", 0.3333, 0.1667, 0.116], ["Ga", 0.5, 0.5, 0.116], ["Ga", 0.6667, 0.8333, 0.116], ["Ga", 0.5, 0.0, 0.116], ["Ga", 0.6667, 0.3333, 0.116], ["Ga", 0.8333, 0.6667, 0.116], ["Ga", 0.8333, 0.1667, 0.116], ["N", 0.1667, 0.6667, 0.1303], ["N", 0.3333, 1.0, 0.1303], ["N", 0.1667, 0.1667, 0.1303], ["N", 0.3333, 0.5, 0.1303], ["N", 0.5, 0.8333, 0.1303], ["N", 0.5, 0.3333, 0.1303], ["N", 0.6667, 0.6667, 0.1303], ["N", 0.8333, 1.0, 0.1303], ["N", 0.6667, 0.1667, 0.1303], ["N", 0.8333, 0.5, 0.1303], ["N", 0.0, 0.8333, 0.1303], ["N", 1.0, 0.3333, 0.1303], ["Ga", 0.1667, 0.6667, 0.174], ["Ga", 0.3333, 1.0, 0.174], ["Ga", 0.1667, 0.1667, 0.174], ["Ga", 0.3333, 0.5, 0.174], ["Ga", 0.5, 0.8333, 0.174], ["Ga", 0.5, 0.3333, 0.174], ["Ga", 0.6667, 0.6667, 0.174], ["Ga", 0.8333, 1.0, 0.174], ["Ga", 0.6667, 0.1667, 0.174], ["Ga", 0.8333, 0.5, 0.174], ["Ga", 0.0, 0.8333, 0.174], ["Ga", 1.0, 0.3333, 0.174], ["N", 0.0, 0.5, 0.1883], ["N", 0.1667, 0.8333, 0.1883], ["N", 0.0, 0.0, 0.1883], ["N", 0.1667, 0.3333, 0.1883], ["N", 0.3333, 0.6667, 0.1883], ["N", 0.3333, 0.1667, 0.1883], ["N", 0.5, 0.5, 0.1883], ["N", 0.6667, 0.8333, 0.1883], ["N", 0.5, 0.0, 0.1883], ["N", 0.6667, 0.3333, 0.1883], ["N", 0.8333, 0.6667, 0.1883], ["N", 0.8333, 0.1667, 0.1883], ["Ga", 0.0, 0.5, 0.232], ["Ga", 0.1667, 0.8333, 0.232], ["Ga", 0.0, 0.0, 0.232], ["Ga", 0.1667, 0.3333, 0.232], ["Ga", 0.3333, 0.6667, 0.232], ["Ga", 0.3333, 0.1667, 0.232], ["Ga", 0.5, 0.5, 0.232], ["Ga", 0.6667, 0.8333, 0.232], ["Ga", 0.5, 0.0, 0.232], ["Ga", 0.6667, 0.3333, 0.232], ["Ga", 0.8333, 0.6667, 0.232], ["Ga", 0.8333, 0.1667, 0.232], ["N", 0.1667, 0.6667, 0.2463], ["N", 0.3333, 1.0, 0.2463], ["N", 0.1667, 0.1667, 0.2463], ["N", 0.3333, 0.5, 0.2463], ["N", 0.5, 0.8333, 0.2463], ["N", 0.5, 0.3333, 0.2463], ["N", 0.6667, 0.6667, 0.2463], ["N", 0.8333, 1.0, 0.2463], ["N", 0.6667, 0.1667, 0.2463], ["N", 0.8333, 0.5, 0.2463], ["N", 0.0, 0.8333, 0.2463], ["N", 1.0, 0.3333, 0.2463], ["H", 0.3333, 1.0, 0.269], ["H", 0.1667, 0.1667, 0.269], ["H", 0.3333, 0.5, 0.269], ["H", 0.5, 0.8333, 0.269], ["H", 0.6667, 0.6667, 0.269], ["H", 0.6667, 0.1667, 0.269], ["H", 0.8333, 0.5, 0.269], ["H", 0.0, 0.8333, 0.269], ["H", 1.0, 0.3333, 0.269], ["O", 0.2212, 0.7009, 0.9135], ["O", 0.9735, 0.66, 0.8374], ["O", 0.0074, 0.8483, 0.7105], ["Sc", 0.6635, 0.4465, 0.7737], ["P", 0.654, 0.5331, 0.8841], ["Sc", 0.6723, 0.8383, 0.8697], ["O", 0.9616, 0.8242, 0.785], ["O", 0.2501, 0.1147, 0.7836], ["Sc", 0.3864, 0.2302, 0.7514], ["O", 0.0663, 0.6614, 0.7049], ["O", 0.7287, 0.9775, 0.8021], ["O", 0.5085, 0.7141, 0.9011], ["Sc", 0.0852, 0.9685, 0.7547], ["Sc", 0.9362, 0.7404, 0.8707], ["O", 0.7293, 0.2445, 0.8404], ["O", 0.6505, 0.4661, 0.8159], ["O", 0.6806, 0.3427, 0.6681], ["Sc", 0.2716, 0.0869, 0.8777], ["O", 0.7675, 0.5112, 0.8705], ["O", 0.1418, 0.8188, 0.9516], ["O", 0.9822, 0.4154, 0.8151], ["O", 0.1711, 0.1033, 0.8437], ["O", 0.9058, 0.6953, 0.6672], ["O", 0.4431, 0.409, 0.7755], ["Sc", 0.5082, 0.5289, 0.8147], ["O", 0.197, 0.8636, 0.7612], ["O", 0.6912, 0.2554, 0.9085], ["P", 0.1222, 0.7584, 0.9198], ["Sc", 0.3663, 0.0384, 0.8075], ["Sc", 0.1892, 0.1906, 0.6926], ["O", 0.519, 0.6449, 0.7298], ["O", 0.0355, 0.0355, 0.6644], ["O", 0.2437, 0.8473, 0.8237], ["Sc", 0.7913, 0.4385, 0.9322], ["O", 0.3322, 0.1608, 0.9595], ["O", 0.4679, 0.4899, 0.9592], ["Sc", 0.1573, 0.2108, 0.8091], ["Sc", 0.3369, 0.8474, 0.8638], ["Sc", 0.3915, 0.5437, 0.6917], ["O", 0.402, 0.2231, 0.9054], ["O", 0.6533, 0.3118, 0.9616], ["O", 0.2458, 0.4272, 0.9066], ["Sc", 0.8224, 0.4554, 0.8291], ["Sc", 0.6007, 0.1026, 0.7539], ["P", 0.0351, 0.7615, 0.6881], ["O", 0.5372, 0.2199, 0.7771], ["O", 0.3608, 0.1914, 0.6688], ["O", 0.4948, 0.0089, 0.6657], ["O", 0.7857, 0.6291, 0.9583], ["O", 0.7344, 0.6955, 0.8913], ["O", 0.3963, 0.6361, 0.7901], ["O", 0.5317, 0.2128, 0.7196], ["O", 0.2487, 0.0818, 0.7222], ["Sc", 0.8115, 0.2845, 0.6908], ["Sc", 0.6092, 0.9577, 0.691], ["O", 0.1553, 0.6201, 0.7794], ["O", 0.5201, 0.5084, 0.6667], ["Sc", 0.1705, 0.4955, 0.9387], ["O", 0.3543, 0.3614, 0.7177], ["O", 0.1705, 0.859, 0.6689], ["O", 0.2685, 0.5814, 0.7259], ["O", 0.4945, 0.992, 0.9603], ["Sc", 0.9925, 0.0867, 0.8696], ["Sc", 0.5036, 0.1547, 0.9331], ["O", 0.8895, 0.885, 0.852], ["Sc", 0.3256, 0.4863, 0.7567], ["Sc", 0.3612, 0.5413, 0.8745], ["Sc", 0.8406, 0.1885, 0.8162], ["Sc", 0.3724, 0.0338, 0.6968], ["O", 0.4616, 0.9718, 0.9034], ["O", 0.1306, 0.3494, 0.7734], ["O", 0.6323, 0.8158, 0.9575], ["O", 0.3017, 0.4236, 0.8309], ["O", 0.6707, 0.5369, 0.728], ["Sc", 0.1196, 0.5148, 0.6942], ["Sc", 0.4629, 0.8276, 0.9334], ["Sc", 0.1989, 0.526, 0.8163], ["O", 0.534, 0.9003, 0.8511], ["O", 0.9798, 0.4702, 0.9562], ["O", 0.4491, 0.9284, 0.722], ["Sc", 0.5321, 0.8344, 0.8095], ["O", 0.5249, 0.4951, 0.8656], ["O", 0.6736, 0.6619, 0.7742], ["O", 0.3233, 0.6597, 0.9605], ["O", 0.4192, 0.0679, 0.8516], ["O", 0.3188, 0.6496, 0.6683], ["O", 0.7828, 0.0407, 0.8792], ["O", 0.7939, 0.1309, 0.6661], ["O", 0.97, 0.3658, 0.723], ["Sc", 0.3119, 0.7804, 0.7535], ["O", 0.4657, 0.9411, 0.782], ["O", 0.9833, 0.0665, 0.7805], ["O", 0.8656, 0.5217, 0.7808], ["O", 0.1945, 0.3646, 0.6711], ["O", 0.964, 0.4373, 0.6648], ["Sc", 0.0692, 0.7338, 0.7967], ["O", 0.7363, 0.096, 0.7218], ["Sc", 0.883, 0.9293, 0.6934], ["Sc", 0.2725, 0.2667, 0.9299], ["Sc", 0.6265, 0.6427, 0.9389], ["O", 0.6261, 0.7312, 0.8296], ["O", 0.0066, 0.2034, 0.8358], ["Sc", 0.9369, 0.1717, 0.749], ["Sc", 0.6336, 0.1118, 0.8746], ["O", 0.6208, 0.4687, 0.915], ["O", 0.1244, 0.1194, 0.9035], ["O", 0.9699, 0.6492, 0.9121], ["O", 0.7707, 0.8109, 0.7293], ["O", 0.1551, 0.3264, 0.9602], ["O", 0.8102, 0.2296, 0.7727], ["P", 0.6619, 0.6665, 0.7398], ["Sc", 0.9809, 0.4392, 0.7683], ["O", 0.1544, 0.8672, 0.8933], ["Sc", 0.5449, 0.3696, 0.6919], ["Sc", 0.8336, 0.8704, 0.8055], ["O", 0.0115, 0.0927, 0.7194], ["O", 0.6888, 0.8478, 0.6699], ["O", 0.2801, 0.642, 0.853]]}, "definitions": "The barrier for holes is the channel's valence edge less the insulator's, and that for electrons is the insulator's conduction edge less the channel's. By our own rule, the glass's valence edge passes over one filled level for every 20 anions, which in oxides usually puts it 0.2 to 0.7 eV under the highest, and with nitrogen can put it further. Its conduction edge passes over up to as many empty levels that are spread over fewer than ten atoms.", "run_times": ["r²SCAN and HSE06 on the channel's crystal (4 atoms): 11 s on 16 vCPUs (Intel Xeon).", "melt, quench and vibrations of the glass with PET-MAD, 6 runs (104 atoms): 1,807 to 1,919 s each on 4 vCPUs (AMD EPYC).", "r²SCAN relaxation of the glass in the DFT code, 6 runs (104 atoms): 83 to 301 s each on 16 vCPUs (AMD EPYC, Intel Xeon).", "levels of the glass in the DFT code, once with HSE06 and twice with dielectric-dependent PBE0, 6 runs (104 atoms): 237 to 452 s each on 16 vCPUs (AMD EPYC, Intel Xeon).", "melt and quench of the insulator on the channel with PET-MAD, 10 runs (286 atoms): 876 to 4,459 s each on 16 vCPUs (AMD EPYC, Intel Xeon).", "r²SCAN relaxation of the stack in the DFT code, 10 runs (376 atoms): 408 to 824 s each on 16 vCPUs (AMD EPYC, Intel Xeon)."]}